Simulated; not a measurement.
{"what": "the B 1s, O 1s and N 1s XPS lines at a defect", "defect": "interstitial B", "place": "1.2 Å from the electrode's outer plane at interface 1", "stack": "monoclinic ZrO₂(010) between TiN(001) electrodes with 5.5 more O per nm²", "series": ["XPS lines: Interstitials at interface 1, in a stack of monoclinic ZrO₂(010) between TiN(001) electrodes with 5.5 more O per nm², by the element"], "model": "The clean cell has 300 atoms and an area of 108 Å², with sides of 10.7 and 10.8 Å. It repeats the electrode and the oxide with no vacuum, so it's a shorted capacitor with two interfaces, whose outer planes of metal are 22.0 Å apart. The electrode is 5 atomic planes of rock-salt TiN(001). It's strained by +3.3% and −2.3% in the plane, to fit the oxide, which has r²SCAN's lattice. The oxide has 6 O atoms beyond its formula for each interface. From interface 1 to 2, its planes of 8 cations have 14, 16, 16, 16, 16, 16, 16 and 14 O atoms before, between and after them. The learned potential PET-MAD annealed its faces from 2200 K, with springs that kept the electrode whole and the layers from mixing. r²SCAN took the lowest of 3 such stacks, tried 14 local disturbances on it (none of the last round lowered it by over 0.06 eV), and relaxed its atoms and period. It is one model, and a real interface has many structures.", "method": "XPS binding energies by ΔSCF in VASP 6.6.1, with plane waves to 420 eV and PAW potentials, in the meta-GGA r²SCAN, the meta-GGA LAK and the GGA PBEsol, each self-consistent. A binding energy is the total energy with one core electron taken from one atom, less the ground state's, with the atoms held. The valence electrons relax about the hole. The hole is spherical and has no spin, and the other core electrons are frozen, so there are no multiplets, spin–orbit splittings, satellites or widths. The structures were relaxed beforehand in our DFT code's r²SCAN. The runs have the one k-point (¼, ¼, 0), 0.2 eV of Gaussian smearing and no spin. The electron goes to the Fermi level, so the cell stays neutral. The hole's periodic images are removed by this study's own model of a Gaussian charge between grounded plates, with the oxide's calculated optical permittivity. The metal's electrons screen the hole, partly on its own atom, whose gain is counted in the bands within about 1 eV of the Fermi level. Holes are made only in the metal and within about 5.5 Å of it, since in so small a cell a further one and its images can pull the oxide's conduction band down to the Fermi level. The defect has the lowest form that a search found near its site, from starts that were built by rule or proposed by learned potentials. It's named as it was built, and its bonds show what it became. Only a few of the added and near atoms have a hole. Most near ones were picked for a bond to an added atom or for the largest change of their potential in our DFT code, so they aren't typical. The Fermi level sets its charge. Its own images are removed by that model too, with the static permittivity and a charge that is fitted to the far atoms' levels. The PAW files are B_GW, N, O, Ti_sv and Zr_sv. Where mixing didn't settle, a run went on by direct minimisation, and any error from FEXCP is that first try's.", "known_errors": "Against measurements, this study's HSE06 values (r²SCAN's at metals) were off on average by 0.32 eV (28.4%) in 55 shifts of atoms at interfaces or defects (with the right sign in 50 of the 51 of 0.3 eV or more), 0.33 eV (12.1%) in 16 shifts between layers (with the right sign in 16 of the 16 of 0.3 eV or more) and 0.42 eV (42% of a typical shift of 1 eV) in 38 lines counted from another element's or from a metal's Fermi level. Our marks are 25% with nine right signs in ten for each of the first two groups, and 0.5 eV for the third. By those, the first misses. Without GeO₂'s values, whose miss led us to change Ge's PAW file, the first group was 0.29 eV (26.6%) off, and the first misses. 49 more measured values have no calculated one. A measured peak's assignment to a bonding is itself often inferred, and some were measured on another shell, as Ga's and Ge's 3d. Of the shifts in the first two groups, O's 12 were 0.50 eV (32.1%) off. As a test of the frozen core, HSE06's shifts between gas molecules were set against all-electron ΔSCF in PySCF: B 1s was, in one shift, 0.33 eV (7%) too large; O 1s was, on average over 15 shifts, 0.02 eV (1%) off; N 1s was, on average over 5 shifts, 0.07 eV (2%) off. The oxide's binding energies include this model's interface dipole, and are probably too high: against 18 measurements, such stacks' barriers for electrons in our DFT code's HSE06 were 0.8 eV off on average (25%) with oxidised interfaces and 1.3 eV (42%) with stoichiometric ones, mostly too low. In r²SCAN, in two stacks on Ru, a 4 × 4 mesh of k-points lowered the metal's line by 0.12 to 0.13 eV, which can be most of a metal atom's shift, and six of the oxide's by up to 0.06 eV (6% of a shift of 1 eV). In four stacks, twice the area moved eight of the oxide's lines by −0.07 to +0.12 eV. It raised most those whose hole draws part of an electron into the oxide, as happens where the barrier is low. ", "notes": ["With the defect, 7 bonds beyond the defect's own atoms have formed or broken, so the changes include a rearrangement of the stack."], "conventions": "A shift is positive where the binding energy is higher, and counts from a layer's mean line in the clean stack: O 1s from that of the monoclinic ZrO₂(010) and N 1s from that of the electrode. A mean line is that of the layer's regular inner atoms, with their mean initial state and the mean screening of up to three of them. In the oxide they are those 3 to 5.5 Å from the metal, which screens them more than it would a thick film, and so unevenly that this zero is uncertain by a few tenths of an eV. A shift's initial-state part is that of the core's Kohn–Sham level in the ground state, and its final-state part is the rest, which comes from how the hole is screened. Each binding energy is calculated as a difference from the same line in a gas, and put on an absolute scale by the measured B 1s at 202.85 eV in BF₃ (as given in Beach, Lawrence Berkeley Laboratory report LBL-19459, 1985), O 1s at 539.9 eV in H₂O (as given in Huang, J. Chem. Theory Comput., 20, 7990, 2024) and N 1s at 405.56 eV in NH₃ (as given in Huang, J. Chem. Theory Comput., 20, 7990, 2024). A shift uses no measured value. Bader charges are our DFT code's, in r²SCAN, without the hole. Atoms keep their numbers in the clean stack. A depth counts from the plane that divides two layers, which an interface's own atoms can lie on either side of. Added atoms follow the last. A change is an atom's binding energy with the defect, less its own in the clean stack. Places in Å count from the defect's centre, with z across the layers.", "mean_lines_of_the_clean_stack": [{"line": "N 1s", "layer": "electrode", "inner_atoms": 12, "of_which_a_hole_counts_in_the_mean": 1, "shift_eV": "the zero", "N 1s binding energy from the Fermi level, eV": {"r²SCAN": 397.18, "LAK": 397.12, "PBEsol": 397.4}, "standard_deviation_of_their_initial_state_shifts_in_PBEsol_eV": 0.03}, {"line": "O 1s", "layer": "monoclinic ZrO₂(010)", "inner_atoms": 32, "of_which_a_hole_counts_in_the_mean": 3, "shift_eV": "the zero", "O 1s binding energy from the Fermi level, eV": {"r²SCAN": 530.52, "LAK": 530.48, "PBEsol": 530.59}, "standard_deviation_of_their_initial_state_shifts_in_PBEsol_eV": 0.24, "part of the line that is screening by the other layers, in the continuum model, eV": -0.26}], "the_same_atoms_in_the_clean_stack": [{"atom": "O294", "place": "1.6 Å into the monoclinic ZrO₂(010) from the electrode's outer plane at interface 1", "bonds_angstrom": {"Zr131": 1.939, "Ti114": 1.945, "Ti103": 2.046}, "bond_angles_degrees": [99, 103, 158], "bader_charge": -1.19, "O 1s shift, eV": {"r²SCAN": -0.64, "LAK": -0.63, "PBEsol": -0.57}, "parts_of_PBEsol's_shift_eV": {"initial_state": -0.11, "final_state": -0.46}, "O 1s binding energy from the Fermi level, eV": {"r²SCAN": 529.88, "LAK": 529.85, "PBEsol": 530.02}, "its_gain_of_electrons_with_the_hole_in_r²SCAN": 0.0}, {"atom": "N97", "place": "in the electrode's outer plane at interface 1", "bonds_angstrom": {"Ti76": 1.958, "Ti115": 2.085, "Ti104": 2.13, "Ti114": 2.131, "Ti103": 2.488}, "bader_charge": -1.57, "N 1s shift, eV": {"r²SCAN": -0.96, "LAK": -1.0, "PBEsol": -0.91}, "parts_of_PBEsol's_shift_eV": {"initial_state": -0.8, "final_state": -0.11}, "N 1s binding energy from the Fermi level, eV": {"r²SCAN": 396.22, "LAK": 396.11, "PBEsol": 396.48}}], "with_the_defect": [{"place": "1.2 Å outside the electrode's outer plane at interface 1", "new_bonds_angstrom": {"N97–B301": 1.44, "Ti111–O292": 1.96, "Ti118–O125": 2.13, "O121–B301": 1.35, "O127–Zr131": 2.26, "O294–B301": 1.35}, "broken_bonds_angstrom": {"Ti103–O292": 2.99, "Ti114–O294": 2.94, "O124–Zr130": 2.89, "Zr131–O152": 3.62}, "atoms_with_a_hole": [{"atom": "B301", "which": "added", "place": "1.2 Å outside the electrode's outer plane at interface 1", "bonds_angstrom": {"O121": 1.348, "O294": 1.35, "N97": 1.435}, "bond_angles_degrees": [115, 121, 121], "bader_charge": 2.37, "B 1s binding energy from the Fermi level, eV": {"r²SCAN": 191.4, "LAK": 191.47, "PBEsol": 191.54}}, {"atom": "O294", "which": "bonded to the added B", "place": "1.7 Å into the monoclinic ZrO₂(010) from the electrode's outer plane at interface 1", "bonds_angstrom": {"B301": 1.35, "Zr131": 1.974, "Ti103": 2.126}, "bond_angles_degrees": [86, 116, 140], "bader_charge": -1.49, "O 1s shift, eV": {"r²SCAN": 1.16, "LAK": 1.26, "PBEsol": 1.07}, "parts_of_PBEsol's_shift_eV": {"initial_state": 0.65, "final_state": 0.42}, "O 1s binding energy from the Fermi level, eV": {"r²SCAN": 531.68, "LAK": 531.74, "PBEsol": 531.66}, "its_gain_of_electrons_with_the_hole_in_r²SCAN": 0.0, "change_eV": {"r²SCAN": 1.8, "LAK": 1.89, "PBEsol": 1.64}, "parts_of_PBEsol's_change_eV": {"initial_state": 0.76, "final_state": 0.88}}, {"atom": "N97", "which": "bonded to the added B", "place": "in the electrode's outer plane at interface 1", "bonds_angstrom": {"B301": 1.435, "Ti76": 2.121, "Ti115": 2.144, "Ti114": 2.294, "Ti103": 2.349, "Ti104": 2.428}, "bader_charge": -2.02, "N 1s shift, eV": {"r²SCAN": -0.12, "LAK": -0.05, "PBEsol": -0.16}, "parts_of_PBEsol's_shift_eV": {"initial_state": -0.54, "final_state": 0.38}, "N 1s binding energy from the Fermi level, eV": {"r²SCAN": 397.06, "LAK": 397.06, "PBEsol": 397.24}, "change_eV": {"r²SCAN": 0.85, "LAK": 0.95, "PBEsol": 0.76}, "parts_of_PBEsol's_change_eV": {"initial_state": 0.26, "final_state": 0.5}}], "near_atoms_angstrom": {"B301": [0.0, 0.0, 0.0], "O121": [-0.58, -1.1, 0.53], "O294": [1.18, 0.46, 0.47], "N97": [-0.35, 0.45, -1.32], "Ti103": [1.95, -0.02, -1.46], "Ti104": [-0.67, -1.95, -1.35], "Ti115": [-2.43, 0.94, -1.17], "O128": [-2.53, 1.19, 0.77], "Ti114": [0.07, 2.69, -1.07], "O124": [-0.12, 2.87, 0.72], "N100": [1.53, -2.17, -1.33], "Zr131": [2.41, 0.16, 1.98], "Zr134": [-0.77, -2.23, 2.28], "N98": [-2.66, -1.43, -1.35], "N109": [2.15, 2.1, -1.4], "O143": [0.9, -0.84, 3.08], "Ti76": [-0.31, 0.44, -3.44]}, "PBEsol's initial-state changes of the near atoms' lines, with no hole, eV": {"O121 1s": 0.69, "O294 1s": 0.76, "N97 1s": 0.26, "Ti103 2p": -0.78, "Ti104 2p": -0.32, "Ti115 2p": -0.17, "O128 1s": -0.06, "Ti114 2p": -0.53, "O124 1s": 0.05, "N100 1s": 0.12, "Zr131 3d": 0.29, "Zr134 3d": 0.34, "N98 1s": -0.14, "N109 1s": 0.16, "O143 1s": -0.07, "Ti76 2p": 0.08}}], "agreement_of_the_functionals_on_the_changes": {"margin": 0.1, "all methods": {"on_each_atom's_sign": {"agree": 2, "disagree": 0}, "on_each_pair's_order": {"agree": 1, "disagree": 0}}, "LAK against r²SCAN": {"on_each_atom's_sign": {"agree": 2, "disagree": 0}, "on_each_pair's_order": {"agree": 1, "disagree": 0}, "mean_difference": 0.095, "mean_absolute_difference_as_percent_of_the_mean_size": 7.2, "mean_absolute_difference_in_changes_between_atoms_as_percent_of_their_mean_size": 1.1}, "PBEsol against r²SCAN": {"on_each_atom's_sign": {"agree": 2, "disagree": 0}, "on_each_pair's_order": {"agree": 1, "disagree": 0}, "mean_difference": -0.125, "mean_absolute_difference_as_percent_of_the_mean_size": 9.4, "mean_absolute_difference_in_changes_between_atoms_as_percent_of_their_mean_size": 7.4}}, "median minutes for one hole on 32 CPUs, with each functional starting from the last one's orbitals": {"PBEsol": 13.1, "r²SCAN": 9.1, "LAK": 8.4}, "run_times": ["single points of the ground state in VASP, in PBEsol, then r²SCAN, then LAK, 2 runs (300 to 301 atoms): 2,120 to 2,150 s each on 32 vCPUs (AMD EPYC).", "single points with a core hole in VASP, in PBEsol, then r²SCAN, then LAK, 9 runs (300 to 301 atoms): 1,298 to 2,770 s each on 32 vCPUs (AMD EPYC, Intel Xeon)."]}